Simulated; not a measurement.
{"formula": "C10H10CdCl2N2S2", "space_group": "C2/c", "property": "spin–orbit splittings at the band edges", "method": {"name": "r²SCAN with spin–orbit coupling", "program": "dft", "known_error": "In our tests on 11 semiconductors with no atom heavier than tellurium, r²SCAN's split-off energies were typically 5% under the measured ones (in Carrier and Wei, arXiv:cond-mat/0403409), while its gaps are usually too narrow, and its spin splittings have had only one test against measurement (Sakano et al., arXiv:1205.3005)."}, "notes": ["The bands, and so the gap, were made self-consistent with spin–orbit coupling, with no atom moved.", "The crystal has an inversion, which with time reversal keeps every level twofold, so no band's spins are split.", "Coordinates of k are in the reciprocal axes of the conventional cell.", "The remaining notes are on the crystal's structure and ground state.", "In a crystal of molecules, the gap in r²SCAN+rVV10 was typically 35 to 45% narrower than by G₀W₀ in our tests."], "values": {"r²SCAN_gap_without_the_coupling_eV": 2.61, "r²SCAN_gap_with_the_coupling_eV": 2.61, "valence_top_at": "near k = (0.46, 0.04, 0)", "conduction_bottom_at": "zone-boundary point k = (0, 1, 0)", "valence_spin_splitting_meV": 0, "valence_spin_splitting_coefficient_α_eV_Å": 0, "conduction_spin_splitting_meV": 0, "conduction_spin_splitting_coefficient_α_eV_Å": 0}, "structure": {"cell": {"a": 9.288, "b": 11.365, "c": 13.344, "beta": 107.6}, "sites": [["N", "8f", 0.0142, 0.0588, 0.3805], ["H", "8f", 0.0151, 0.1497, 0.3823], ["H", "8f", 0.0141, 0.2744, 0.8821], ["H", "8f", 0.2239, 0.1672, 0.6924], ["H", "8f", 0.2448, 0.058, 0.4523], ["H", "8f", 0.2581, 0.163, 0.9511], ["Cd", "4e", 0, 0.4574, 0.25], ["C", "8f", 0.0148, 0.179, 0.8814], ["C", "8f", 0.1195, 0.1193, 0.6602], ["C", "8f", 0.121, 0.004, 0.1622], ["C", "8f", 0.1467, 0.0024, 0.4209], ["C", "8f", 0.1509, 0.1183, 0.9216], ["S", "8f", 0.2255, 0.4066, 0.7851], ["Cl", "8f", 0.0359, 0.3338, 0.4094]], "relaxed_in": "r²SCAN+rVV10", "starting_structure": "a measured one from the Crystallography Open Database"}, "ground_state": {"method": "r²SCAN+rVV10", "program": "dft", "energy_above_hull_meV_per_atom": 203, "magnetic_order": "none"}, "notes_on_the_results": {"notes": ["Without the coupling, neither edge is a threefold level that lies clear of the other bands, so no split-off energy is given."]}, "run_times": {"this_property": ["r²SCAN single point, 2 runs (54 atoms): 8 s (18 k-points) and 14 s (75 k-points) on 16 vCPUs (AMD EPYC).", "r²SCAN single point with band energies, 3 runs (54 atoms, 18 k-points): from 12 s (bands at 15 k-points) to 21 s (bands at 58 k-points) on 16 vCPUs (AMD EPYC), summing to 53 s.", "r²SCAN+SOC single point with band energies (54 atoms, 18 k-points, with a search for the band edges over many further k-points): 20 s on 16 vCPUs (AMD EPYC).", "Together these used 25 vCPU-minutes."]}}